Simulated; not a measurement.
{"formula": "LaInMo2O8", "space_group": "P-3m1", "property": "effective masses", "method": {"name": "r²SCAN+U without spin–orbit coupling or phonons, as the bare bands' conductivity masses, averaged over each edge's carriers at 300 K", "program": "The DFT code and BoltzTraP2 26.3.1", "known_error": "We have no test on the edges of a gap that may lie between d levels, whose masses depend strongly on the functional and the U."}, "notes": ["A carrier's mass is the harmonic mean over directions.", "The distance to the next band is the least at one k-point, among the states within 0.1 eV of the edge.", "The remaining notes are on the crystal's structure and ground state.", "In our tests on oxides, the gap in r²SCAN with a U missed measured ones by 0.5 eV on average, and was about as often too wide as too narrow."], "structure": {"cell": {"a": 6.108, "c": 7.619}, "sites": [["La", "1a", 0, 0, 0], ["In", "1b", 0, 0, 0.5], ["Mo", "2d", "1/3", "2/3", 0.2798], ["O", "2d", "1/3", "2/3", 0.5054], ["O", "6i", 0.1739, 0.8261, 0.2026]], "relaxed_in": "r²SCAN+U (U = 2.7 eV on Mo)", "starting_structure": "a calculated one from the Open Quantum Materials Database"}, "values": {"electron_mass_mₑ": 1.7, "electron_masses_by_direction_mₑ": {"in the ab plane": 1.2, "along c": 10}, "electron_density_of_states_mass_mₑ": 3.4, "effective_density_of_conduction_states_at_300_K_per_cm3": 1.6e+20, "conduction_bottom_at": "A", "distance_to_the_next_conduction_band_eV": 0.0, "hole_mass_mₑ": 2.8, "hole_masses_by_direction_mₑ": {"in the ab plane": 5.5, "along c": 1.4}, "hole_density_of_states_mass_mₑ": 2.7, "effective_density_of_valence_states_at_300_K_per_cm3": 1.1e+20, "valence_top_at": "A", "distance_to_the_next_valence_band_eV": 1.14}, "ground_state": {"method": "r²SCAN+U", "program": "dft", "energy_above_hull_meV_per_atom": 190, "magnetic_order": "none"}, "notes_on_the_results": {"notes": ["Two bands meet at the conduction bottom, to within 5 meV."]}, "run_times": {"this_property": ["r²SCAN+U single point with band energies (12 atoms, 144 k-points, bands at 38 k-points): 13 s on 4 vCPUs (AMD EPYC).", "r²SCAN+U single point with band energies, 4 runs (12 atoms, 144 k-points): from 7 s (bands at 200 k-points) to 16 s (bands at 320 k-points) on 16 vCPUs (AMD EPYC), summing to 47 s.", "BoltzTraP2, band interpolation and Boltzmann transport (12 atoms, 5 bands, 376 irreducible k-points): 4 s on 4 vCPUs (Intel Xeon).", "Together these used 14 vCPU-minutes."]}}